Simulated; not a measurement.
{"formula": "TaMoMn4", "space_group": "F-43m", "property": "relaxed structure and formation energy", "method": {"name": "r²SCAN", "program": "dft", "known_error": "On magnetic metals in our tests, it missed measured formation enthalpies by 0.08 eV per atom and volumes by 2% on average. Its competing phases and elements may have used any of our builds. Put on one zero, their energies agreed within 0.13 meV per atom in nine of ten, but about one magnetic run in fifty ended in another state."}, "notes": ["A learned potential took the relaxation's first steps, and DFT finished it. No distortion of lower symmetry was looked for, except any that an order of spins or orbitals brings, so the crystal may be unstable against one.", "The values with spin–orbit coupling rest on a further run, with no atom moved and the spins started along c. All the others leave it out.", "The hull is built from a list of measured and predicted phases of these elements, in the same method. Most of those were relaxed by a learned potential and then loosely by DFT, which in a few left the potential's cell as it was.", "In our tests the cohesive energies of 22 transition metals missed by 0.4 eV per atom on average, and a compound carries its elements' errors in proportion.", "The states at the Fermi level are averaged over about 0.1 eV.", "The formation energy is relative to bcc Ta, bcc Mo and antiferromagnetic δ-Mn (lower in r²SCAN than its usual form).", "Our list of phases has no other structure of this formula, so none was compared.", "r²SCAN can give a metal moments that are too large, or that the real one lacks, and can choose the wrong order."], "caution": "Some of these results are doubtful; see the notes after them.", "structure": {"cell": {"a": 6.964}, "sites": [["Ta", "4a", 0, 0, 0], ["Mo", "4c", 0.25, 0.25, 0.25], ["Mn", "16e", 0.6251, 0.6251, 0.6251]], "relaxed_in": "r²SCAN", "before_relaxation": {"source": "a calculated one from the Alexandria database", "space_group": "F-43m", "cell": {"a": 6.745}, "sites": [["Ta", "4a", 0, 0, 0], ["Mo", "4c", 0.25, 0.25, 0.25], ["Mn", "16e", 0.6261, 0.6261, 0.6261]]}}, "values": {"formation_energy_eV_per_atom": 0.04, "energy_above_hull_meV_per_atom": 110, "cohesive_energy_eV_per_atom": 4.38, "band_gap_eV": 0.0, "states_at_fermi_level_per_eV_per_atom": 1.03, "unenhanced_sommerfeld_coefficient_mJ_per_K2_per_mol_of_atoms": 2.43, "density_g_per_cm3": 9.77, "volume_Å3_per_atom": 14.07, "magnetic_order": "antiferromagnetic", "kind_of_order_is_decided_in_this_method": true, "net_moment_μB_per_formula_unit": 0.0, "formation_energy_with_spin_orbit_eV_per_atom": 0.036, "band_gap_with_spin_orbit_eV": 0.0, "states_at_fermi_level_with_spin_orbit_per_eV_per_atom": 0.97, "dimensions_of_bonding": 3, "is_polar": false, "nearest_neighbours_Å": {"Mn–Mn": 2.46, "Mo–Mn": 2.89, "Ta–Mn": 2.89}, "neighbours": {"Ta": "12 Mn at 2.89 Å and 4 Mo at 3.02 Å", "Mo": "12 Mn at 2.89 Å and 4 Ta at 3.02 Å", "Mn": "6 Mn at 2.46 Å, 3 Ta at 2.89 Å and 3 Mo at 2.89 Å [icosahedron]"}, "lowest_mixture_of_other_formulas": [{"formula": "Mn", "share_of_atoms": 0.611}, {"formula": "Ta2Mo3", "space_group": "I4/mmm", "share_of_atoms": 0.278, "formation_energy_eV_per_atom": -0.199, "structure_is_from": "Alexandria"}, {"formula": "TaMn", "space_group": "Pm-3m", "share_of_atoms": 0.111, "formation_energy_eV_per_atom": -0.131, "structure_is_by_analogy": true}], "energy_above_that_mixture_meV_per_atom": 110}, "notes_on_the_results": {"notes": ["In its magnetic order, a distortion strains the crystal by up to 0.3% and shifts atoms by up to 0.06 Å, which is averaged out in the structure that is given."]}, "run_times": {"relaxation_and_ground_state": ["The learned potential PET-OMat, first guess at the structure, which DFT may not use (6 atoms): 10 s on 4 vCPUs (AMD EPYC).", "r²SCAN single point, 4 runs (6 atoms, spin-polarised): from 13 s (5×5×5 k-mesh) to 85 s (8×8×8 k-mesh, light settings) on 4 vCPUs (Intel Xeon), summing to 2.4 min.", "r²SCAN relaxation, 2 runs (6 atoms, spin-polarised): 15 s (8×8×8 k-mesh, 8 steps) and 33 s (432 k-points, 6 steps) on 4 vCPUs (Intel Xeon).", "r²SCAN relaxation, 4 runs (spin-polarised): from 11 s (6 atoms, 8×8×8 k-mesh, 6 steps) to 65 s (12 atoms, 256 k-points, 7 steps) on 16 vCPUs (Intel Xeon), summing to 2.1 min.", "r²SCAN single point, 20 runs: from 5 s (6 atoms, 8×8×8 k-mesh, light settings) to 66 s (12 atoms, 256 k-points, spin-polarised, light settings) on 4 vCPUs (Intel Xeon), summing to 9.2 min.", "r²SCAN single point, 6 runs (12 atoms, spin-polarised): from 10 s to 26 s (both of those: 256 k-points, light settings) on 16 vCPUs (Intel Xeon), summing to 1.8 min.", "r²SCAN single point with band energies (12 atoms, 500 k-points, bands at 215 k-points, spin-polarised): 1.9 min on 16 vCPUs (Intel Xeon).", "r²SCAN single point with density of states (12 atoms, 108 k-points, 864-point k-mesh for the density of states, spin-polarised): 50 s on 16 vCPUs (Intel Xeon).", "r²SCAN+SOC single point with density of states (12 atoms, 108 k-points, 864-point k-mesh for the density of states): 1.9 min on 16 vCPUs (Intel Xeon).", "Together these used 3.1 vCPU-hours."]}}